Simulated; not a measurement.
{"formula": "NaLiF2", "space_group": "R-3m", "property": "refractive index and optical absorption", "method": {"name": "r²SCAN by independent particles, moved to HSE06's gap, without excitons, local fields, phonons or spin–orbit coupling", "program": "dft", "known_error": "In our tests on 54 crystals with direct gaps over 1.2 eV, it missed the refractive index measured below the gap by 3% on average, while Abbe numbers were about a quarter too high, and absorption near the edge was often only half the measured."}, "notes": ["The onsets rest on HSE06's gap, which is too narrow in such halides, and leave out excitons, which lower a real edge and so take back part of that error. In our tests on five, that gap lay from 1.5 eV under the measured edge of absorption to 0.3 above it.", "The remaining notes are on the crystal's structure and ground state.", "The gap of a halide in r²SCAN is typically 25 to 35% too narrow, by our tests."], "structure": {"cell": {"a": 3.033, "c": 15.074}, "sites": [["Na", "3a", 0, 0, 0], ["Li", "3b", 0, 0, 0.5], ["F", "6c", 0, 0, 0.2409]], "relaxed_in": "r²SCAN", "starting_structure": "a calculated one from the Alexandria database"}, "values": {"refractive_index_at_long_wavelengths": 1.35, "electronic_permittivity": 1.83, "refractive_index_at_589_nm": 1.36, "birefringence_at_long_wavelengths": 0.001, "birefringence_at_589_nm": 0.001, "abbe_number": 120, "onset_of_direct_absorption_at_1_per_μm_eV": 9.6, "onset_above_band_gap_eV": 0.0, "onset_of_direct_absorption_at_10_per_μm_eV": 9.86, "direct_absorption_at_589_nm_per_μm": 0, "efficiency_of_an_ideal_solar_cell_0.5_μm_thick_by_direct_absorption_percent": 0.0}, "ground_state": {"method": "r²SCAN", "program": "dft", "energy_above_hull_meV_per_atom": 42, "magnetic_order": "none"}, "notes_on_the_results": {"notes": ["Every transition is moved up by 1.36 eV, which makes the least direct gap 9.60 eV, as in HSE06. That is also its band gap.", "The transition across r²SCAN's least direct gap, at Γ, is allowed: its Kane energy 2|p|²/m is 7.33 eV, as a mean over polarisations (7.0 across c and 8.0 along c). That is summed over the 3 transitions within about 0.03 eV of the lowest.", "Up to 17 eV, the mean ε₂, smoothed by 0.1 eV, has a peak of 1.6 at 13.6 eV."]}, "run_times": {"this_property": ["HSE06 single point with band energies (4 atoms, 108 k-points, bands at 2 k-points): 5 s on 16 vCPUs (Intel Xeon).", "r²SCAN single point with independent-particle optics (4 atoms, 500 k-points, 26 bands, k·p interpolation between the k-points): 13 s on 4 vCPUs (Intel Xeon).", "r²SCAN single point with independent-particle optics (4 atoms, 500 k-points, 1 k-point for the optics, 9 empty bands): 4 s on 4 vCPUs (Intel Xeon).", "Together these used 2.5 vCPU-minutes."]}}